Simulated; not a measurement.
{"formula": "RbFe2Cl6", "space_group": "C2", "property": "refractive index and optical absorption", "method": {"name": "r²SCAN+U+rVV10 by independent particles, moved to HSE06's gap, without excitons, local fields, phonons or spin–orbit coupling", "program": "dft", "known_error": "We have no test on magnets, and in our tests on 54 other crystals with direct gaps over 1.2 eV, it missed the refractive index measured below the gap by 3% on average."}, "notes": ["In a magnet one shift for all transitions is crude, and those within an ion's own shell, which colour many such crystals, are missing.", "The onsets share the error of HSE06's gap. In our tests on 44 magnetic insulators of 3d metals, HSE06 missed the measured gap, mostly an edge of absorption, by 0.7 eV on average, and was usually too wide.", "The remaining notes are on the crystal's structure and ground state.", "In our tests on five chlorides and bromides, the gap in r²SCAN with a U was up to 1.5 eV too narrow.", "r²SCAN+U+rVV10 can choose the wrong magnetic order, or give one to a crystal that really has none.", "With a U, an order of the d orbitals can distort a crystal far more than it really does."], "caution": "Some of these results are doubtful; see the notes after them.", "structure": {"cell": {"a": 12.786, "b": 14.54, "c": 6.015, "beta": 97.45}, "sites": [["Rb", "2a", 0, 0, 0], ["Rb", "2b", 0, 0.2483, 0.5], ["Fe", "4c", 0.1892, 0.5478, 0.4572], ["Fe", "4c", 0.1925, 0.7102, 0.9392], ["Cl", "4c", 0.1003, 0.8254, 0.7772], ["Cl", "4c", 0.1178, 0.4262, 0.2927], ["Cl", "4c", 0.1303, 0.2038, 0.0115], ["Cl", "4c", 0.1305, 0.6799, 0.2964], ["Cl", "4c", 0.137, 0.0452, 0.5171], ["Cl", "4c", 0.1404, 0.5571, 0.801]], "relaxed_in": "r²SCAN+U+rVV10 (U = 2.5 eV on Fe)", "starting_structure": "a calculated one from the Alexandria database"}, "values": {"refractive_index_at_long_wavelengths": 1.73, "electronic_permittivity": 3.01, "refractive_index_at_589_nm": 1.82, "refractive_index_at_589_nm_by_polarisation": {"at 6° from a": 1.78, "nearly perpendicular to the ab plane": 1.81, "along b": 1.86}, "birefringence_at_long_wavelengths": 0.037, "birefringence_at_589_nm": 0.075, "abbe_number": null, "onset_of_direct_absorption_at_1_per_μm_eV": 2.53, "onset_above_band_gap_eV": 0.78, "onset_of_direct_absorption_at_10_per_μm_eV": 3.08, "direct_absorption_at_589_nm_per_μm": 0.11, "efficiency_of_an_ideal_solar_cell_0.5_μm_thick_by_direct_absorption_percent": 9.2}, "ground_state": {"method": "r²SCAN+U+rVV10", "program": "dft", "energy_above_hull_meV_per_atom": 95, "magnetic_order": "antiferromagnetic"}, "notes_on_the_results": {"notes": ["Every transition is moved up by 0.50 eV, which makes the least direct gap 1.83 eV, as in HSE06. The band gap in HSE06 is 1.74 eV, and without phonons nothing is absorbed between the two.", "The transition across r²SCAN+U+rVV10's least direct gap is forbidden or nearly so: its Kane energy 2|p|²/m is under 0.01 eV. No transition at that point up to 3.0 eV higher has a mean Kane energy of 1 eV.", "Direct absorption that is under 1 per μm, but can still matter in a thick piece, begins at the least direct gap of 1.83 eV.", "Some polarisation reaches 1 per μm at 2.51 eV, and at 2.73 eV all of them do, a spread of 0.23 eV. The first polarisation lies along b and the last along a, 90° apart.", "Up to 9 eV, the mean ε₂, smoothed by 0.1 eV, has peaks of 1.3 at 4.1 eV, 1.3 at 5.5 eV and 1.3 at 7.2 eV.", "Light of 589 nm lies above the direct gap, so the index there is the real part of a complex one, which we haven't tested and which can change fast with the wavelength. The mean index rises by 0.1555 from 656 to 486 nm, for an Abbe number of 5.3, which doesn't count, since the crystal absorbs at or near those wavelengths.", "Sunlight (AM1.5G) offers 21.3 mA/cm² above the band gap of 1.74 eV, of which a film 500 nm thick on a mirror, with no reflection at its front, absorbs 7.0 by direct transitions. With only the radiative loss of a perfect absorber with that gap, a film's efficiency would be 9.2%.", "The remaining notes are on the crystal's structure and ground state.", "The crystal's relaxation began in space group C2/c with 18 atoms in the primitive cell, and didn't keep that symmetry."]}, "run_times": {"this_property": ["HSE06 single point with band energies (36 atoms, 6 k-points, bands at 6 k-points, spin-polarised): 3.3 min on 32 vCPUs (Intel Xeon).", "r²SCAN+U+rVV10 single point with independent-particle optics (36 atoms, 40 k-points, 20-point k-mesh for the optics, 398 bands, k·p interpolation between the k-points, spin-polarised): 7.2 min on 16 vCPUs (Intel Xeon).", "r²SCAN+U+rVV10 single point with independent-particle optics (36 atoms, 40 k-points, 1 k-point for the optics, 97 empty bands, spin-polarised): 13 min on 16 vCPUs (Intel Xeon).", "Together these used 7.2 vCPU-hours."]}}